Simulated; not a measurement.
{"formula": "KSnS4", "space_group": "P2_1/c", "property": "Mössbauer parameters", "of": {"nucleus": "119Sn"}, "method": {"name": "r²SCAN+rVV10", "program": "dft", "known_error": "In our tests its isomer shifts missed 27 measured ones by 0.12 mm/s on average, and its splittings were typically a quarter off, and too large for tin(II)."}, "notes": ["The parameters are for atoms at rest. Velocities are for the γ ray of 23.87 keV. The splitting has the sign of eQVzz, for the excited level's tabulated quadrupole moment Q of −132 mb (Stone, IAEA, INDC(NDS)-0833, 2021). A site's number counts its element's sites in the structure's order.", "The isomer shift is against CaSnO₃ or SnO₂, from the density at the nucleus by a straight line that is fitted to the measured shifts of 27 sites. How well it ranks similar crystals hasn't been tested.", "Spin–orbit coupling is left out, which can move the gradients at and beside Sn. In our tests it moved some heavy elements' by next to nothing, and Bi's in Bi₂Se₃ by over half.", "The remaining notes are on the crystal's structure and ground state.", "The gap in r²SCAN+rVV10 is typically 20 to 30% too narrow, by our tests."], "structure": {"cell": {"a": 9.532, "b": 10.031, "c": 14.329, "beta": 110.94}, "sites": [["K", "4e", 0.1269, 0.2274, 0.094], ["K", "4e", 0.3529, 0.6365, 0.203], ["Sn", "4e", 0.3088, 0.5001, 0.9045], ["Sn", "4e", 0.4861, 0.6729, 0.5162], ["S", "4e", 0.0024, 0.6434, 0.6935], ["S", "4e", 0.0388, 0.6563, 0.2307], ["S", "4e", 0.0427, 0.0573, 0.4028], ["S", "4e", 0.2108, 0.5671, 0.7171], ["S", "4e", 0.2415, 0.7249, 0.9649], ["S", "4e", 0.3456, 0.2287, 0.332], ["S", "4e", 0.4175, 0.0405, 0.0873], ["S", "4e", 0.4344, 0.1013, 0.5784]], "relaxed_in": "r²SCAN+rVV10", "starting_structure": "a calculated one from the Materials Project"}, "values": {"sites": {"Sn1": {"isomer_shift_mm_per_s": 1.28, "quadrupole_splitting_mm_per_s": 0.14, "Vzz_1e21_V_per_m2": -1.53, "asymmetry": 0.65, "Vzz_axis": "towards a neighbouring S"}, "Sn2": {"isomer_shift_mm_per_s": 1.28, "quadrupole_splitting_mm_per_s": -1.19, "Vzz_1e21_V_per_m2": 14.1, "asymmetry": 0.37, "Vzz_axis": "towards a neighbouring S"}}, "mean_isomer_shift_mm_per_s": 1.28}, "ground_state": {"method": "r²SCAN+rVV10", "program": "dft", "energy_above_hull_meV_per_atom": 0, "magnetic_order": "none"}, "notes_on_the_results": {"notes": ["By Löwdin's projections, Sn1's valence shell holds 1.21 s and 1.97 p electrons, of which the p orbital along the axis of Vzz holds 0.66 electrons, and the two across it 0.66 each on average; Sn2's valence shell holds 1.17 s and 1.98 p electrons, of which the p orbital along the axis of Vzz holds 0.63 electrons, and the two across it 0.67 each on average. These counts move charge from anions to cations, so they compare only between sites with like neighbours, and to about 0.03 electron. In our tests an imbalance of under 0.2 electron followed the gradient poorly. In a few test crystals an s electron was worth about +3.6 mm/s of shift, and a p electron −0.4."]}, "run_times": {"this_property": ["r²SCAN+rVV10 single point with electric field gradients (48 atoms, 36 k-points): 58 s on 16 vCPUs (Intel Xeon).", "r²SCAN+rVV10 single point (48 atoms, 36 k-points): 84 s on 16 vCPUs (Intel Xeon).", "Together these used 38 vCPU-minutes."]}}